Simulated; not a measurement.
{"formula": "PbFeO(BO3)", "space_group": "Pnma", "property": "the thermal expansion, the Grüneisen parameter, and the volume and bulk modulus when warm", "method": {"name": "quasi-harmonic phonons, starting from the crystal as relaxed in r²SCAN+U (U = 2.5 eV on Fe)", "program": "The DFT code; the learned potential PET-OMat; the learned potential PET-MAD", "settings": {"functional": "PBEsol", "axes": false}, "run_in": "PBEsol", "in_general": "Phonons at a few wavevectors are calculated with the crystal pulled and pushed, after relaxing it in the chosen functional. Grüneisen's relation gives the expansion, at the volume of 0 K. Further anharmonicity and magnetic disorder are left out. For 50 simple crystals at 300 K, PBEsol and r²SCAN were typically 5–10% off measurement, and one time in ten a quarter off (Adachi, 2009; Corruccini and Gniewek, 1961; others). The DFT code gives the forces and stresses. Our own scripts take the compliance and the phonons by finite differences, and sum over the modes. Learned potentials, on structures that they relaxed, usually guide the choice of wavevectors and swelling.", "caveats": ["Here the full approximation takes each frequency as a straight line in the strain. In our test on seven cubic crystals, a fifth to a third of its rise over the first-order value came from that simplification."]}, "caution": "Some of these results are doubtful; see the notes after them.", "values": {"mean_linear_thermal_expansion_at_300_K_by_PBEsol_in_10⁻⁶/K": null, "mean_linear_thermal_expansion_from_300_to_1000_K_by_PBEsol_in_10⁻⁶/K": null, "mean_Grüneisen_parameter_at_300_K_by_PBEsol": null, "thermal_pressure_coefficient_at_300_K_by_PBEsol_in_MPa/K": null, "Reuss_bulk_modulus_at_300_K_by_PBEsol_in_GPa": null, "heat_capacity_at_constant_pressure_at_300_K_by_PBEsol_in_J/(K·mol_of_atoms)": null, "volume_at_300_K_with_vibrations_by_PBEsol_in_Å³_per_atom": null, "mean_linear_thermal_expansion_at_300_K_in_the_full_quasi-harmonic_approximation_by_PBEsol_in_10⁻⁶/K": null, "share_of_the_positive_part_of_the_expansion_at_300_K_that_modes_with_a_negative_Grüneisen_parameter_cancel_by_PBEsol_in_%": null}, "structure": {"cell": {"a": 7.125, "b": 6.01, "c": 8.301}, "sites": [["Pb", "4c", 0.0704, 0.25, 0.3584], ["Fe", "4a", 0, 0, 0], ["B", "4c", 0.2801, 0.25, 0.7677], ["O", "4c", 0.1802, 0.25, 0.9098], ["O", "4c", 0.3981, 0.25, 0.382], ["O", "8d", 0.168, 0.5513, 0.1969]], "relaxed_in": "r²SCAN+U (U = 2.5 eV on Fe)", "starting_structure": "a measured one from the Crystallography Open Database"}, "notes_on_the_results": {"notes": ["Thermal expansion, quasi-harmonic to first order, in the DFT code with PBEsol, after relaxing the crystal again in that method, to 12.10 Å³ per atom (with a 7% shorter than in r²SCAN+U). Its largest moment there is 3.35 μB, where r²SCAN+U gave 3.95. The expansion isn't settled, since its modes vary too much over the zone: a set of wavevectors and a finer one give mean linear coefficients of 2.2 and 4.1 × 10⁻⁶/K. The numbers that follow may be far off, and aren't counted as results. The phonons are frozen waves at 4 special wavevectors, in supercells of up to 56 atoms, with the crystal pulled and pushed by up to 0.8%. As a check, a set that samples the zone more coarsely (2 special wavevectors, in supercells of up to 56 atoms) gives a mean coefficient of 2.2 × 10⁻⁶/K and a mean Grüneisen parameter of 0.16. Both sets were chosen from the lattice alone, since none of the learned potentials could guide the choice.", "Structure in PBEsol: {\"group\": \"Pnma\", \"cell\": {\"a\": 6.613, \"b\": 5.893, \"c\": 8.698}, \"sites\": [[\"Pb\", \"4c\", 0.0269, 0.25, 0.3484], [\"Fe\", \"4a\", 0, 0, 0], [\"B\", \"4c\", 0.2837, 0.25, 0.7637], [\"O\", \"4c\", 0.2044, 0.25, 0.9104], [\"O\", \"4c\", 0.3875, 0.25, 0.3991], [\"O\", \"8d\", 0.1741, 0.5456, 0.1907]]} Neighbours: Pb has 7 O (4 at 2.34 to 2.42 and 3 at 2.93 to 2.99 Å) [2 more O at 3.48 Å]. Fe has 6 O (2 at 1.87, 2 at 2.04 and 2 at 2.15 Å) [FeO₆ octahedron, uneven bonds, angles 83 to 97°]. B has 3 O (1 at 1.38 and 2 at 1.39 Å). O1 has 1 B at 1.38 Å, 2 Fe at 2.15 Å and 1 Pb at 2.99 Å. O2 has 2 Fe at 1.87 Å (104° apart) and 2 Pb at 2.34 and 2.42 Å. O3 has 1 B at 1.39 Å, 1 Fe at 2.04 Å (B–O–Fe 127°) and 2 Pb at 2.42 and 2.93 Å. The shortest Fe–Fe distance is 2.95 Å, Pb–B 3.29 Å, Pb–Fe 3.37 Å and Pb–Pb 3.72 Å.", "At 300 K the mean linear coefficient is 4.1 × 10⁻⁶/K. The mean coefficient is 4.5 at 200 K, 3.6 at 400 K, 3.1 at 500 K, 2.1 at 700 K, 0.6 at 1000 K and −0.9 at 1300 K, and averages 2.3 from 300 to 1000 K. The modes and the stiffness are kept as at 0 K, so a real crystal's coefficient usually rises further when hot. At 100 K these wavevectors give 4.7, which may be far off, since they stand poorly for the lowest modes.", "At 300 K the coefficient is the mean Grüneisen parameter, 0.30, times the heat capacity, 2.53 J/(K cm³), over three times the bulk modulus, 62.2 GPa by Reuss's bound, all at the volume that zero-point motion gives at 0 K. The first two multiply to the thermal pressure coefficient, by which the pressure rises at fixed volume: 0.77 MPa/K. The full quasi-harmonic approximation, which lets the crystal soften as it swells, gives 5.6 × 10⁻⁶/K, which is no surer. Here the full approximation takes each frequency as a straight line in the strain. In our test on seven cubic crystals, a fifth to a third of its rise over the first-order value came from that simplification.", "The lowest third of the modes, at 116 cm⁻¹ on average and with 42% of their kinetic energy on Pb, have a Grüneisen parameter of 0.94, and add 5.6 × 10⁻⁶/K to the mean coefficient. For the middle third (303 cm⁻¹, 76% on O) those are −0.05 and −0.3, and for the highest (806 cm⁻¹, 61% on O) 0.09 and 0.2. In the coarser set of wavevectors the parameters differ from these by up to 0.35, and the frequencies by up to 1%. The electrons add −1.5 × 10⁻⁶/K to the mean coefficient.", "Modes with a negative Grüneisen parameter, which stiffen as the crystal swells, take 4.3 × 10⁻⁶/K from the mean coefficient, which is 51% of what the rest adds. In the coarser set that share is 68%. They lie at 236 cm⁻¹ on average, with 73% of their kinetic energy on O.", "Zero-point motion changes the static crystal's volume by +0.01%, and warming to 300 K by a further +0.36%, which makes 12.15 Å³ per atom. The bulk modulus, 62.7 GPa in the static crystal, changes far more steeply with that than a crystal's usually does. So the 51.2 GPa that it comes to when warm isn't counted as a result, and the coefficients, which are divided by it, are less sure. The heat capacity at 300 K is 18.3 J/(K·mol of atoms) at constant volume, and 18.3 at constant pressure. Of each, 0.2 is the electrons'.", "The calculated modes' frequencies follow, in cm⁻¹ at the volume of 0 K, with each one's Grüneisen parameter under an even pressure in brackets. At q = (0, 0, 1/2), which stands for 25.0% of the zone: 2 × 34 (−1.66), 2 × 45 (−0.74), 2 × 54 (0.75), 2 × 66 (2.00), 2 × 80 (0.24), 2 × 92 (2.11), 2 × 95 (5.20), 2 × 98 (−1.08), 2 × 130 (0.80), 2 × 143 (−1.49), 2 × 159 (−1.96), 2 × 171 (1.07), 2 × 176 (1.81), 2 × 206 (−0.54), 2 × 212 (0.48), 2 × 232 (1.09), 2 × 240 (−2.25), 2 × 260 (0.36), 2 × 264 (0.50), 2 × 269 (−1.32), 2 × 294 (−1.68), 2 × 303 (0.19), 2 × 317 (−1.32), 2 × 325 (0.67), 2 × 336 (−1.68), 2 × 351 (0.57), 2 × 388 (0.60), 2 × 402 (−0.21), 2 × 533 (0.57), 2 × 567 (0.70), 2 × 572 (−0.18), 2 × 586 (0.11), 2 × 587 (0.07), 2 × 603 (0.13), 2 × 666 (−0.06), 2 × 698 (0.18), 2 × 893 (−0.14), 2 × 899 (−0.08), 2 × 1151 (0.01), 2 × 1160 (0.05), 2 × 1184 (−0.38), 2 × 1197 (−0.37). At q = (1/2, 0, 1/2), which stands for 25.0% of the zone: 2 × 48 (8.92), 2 × 48 (2.09), 2 × 54 (−0.77), 2 × 61 (0.52), 2 × 64 (2.01), 2 × 95 (4.35), 2 × 97 (0.61), 2 × 110 (1.50), 2 × 130 (1.49), 2 × 155 (−0.90), 2 × 165 (−2.05), 2 × 171 (2.79), 2 × 186 (0.08), 2 × 200 (−3.91), 2 × 215 (1.16), 2 × 236 (0.78), 2 × 241 (0.49), 2 × 244 (−1.71), 2 × 268 (−0.23), 2 × 271 (−0.50), 2 × 286 (−3.29), 2 × 297 (1.16), 2 × 326 (0.76), 2 × 331 (0.85), 2 × 335 (−3.10), 2 × 351 (−0.14), 2 × 385 (0.47), 2 × 397 (0.27), 2 × 536 (0.68), 2 × 568 (0.86), 2 × 576 (−0.14), 2 × 580 (−0.10), 2 × 585 (−0.14), 2 × 603 (0.19), 2 × 682 (0.08), 2 × 686 (0.10), 2 × 894 (−0.14), 2 × 898 (−0.09), 2 × 1152 (0.00), 2 × 1159 (0.07), 2 × 1187 (−0.34), 2 × 1193 (−0.43). At q = (0, 1/2, 1/2), which stands for 25.0% of the zone: 2 × 35 (−0.42), 2 × 51 (−0.55), 2 × 55 (4.46), 2 × 80 (2.41), 2 × 87 (1.09), 2 × 87 (1.26), 2 × 109 (−1.31), 2 × 116 (1.82), 2 × 133 (0.95), 2 × 161 (−1.79), 2 × 161 (1.44), 2 × 191 (0.72), 2 × 192 (−0.70), 2 × 216 (0.57), 2 × 220 (0.22), 2 × 224 (0.43), 2 × 232 (1.70), 2 × 240 (0.23), 2 × 266 (0.95), 2 × 275 (−0.54), 2 × 293 (0.17), 2 × 308 (0.74), 2 × 317 (−0.05), 2 × 334 (0.88), 2 × 347 (0.32), 2 × 402 (−0.30), 2 × 407 (−0.28), 2 × 436 (−1.21), 2 × 513 (0.10), 2 × 536 (0.42), 2 × 571 (−0.12), 2 × 573 (−0.03), 2 × 598 (−0.05), 2 × 600 (0.04), 2 × 666 (−0.05), 2 × 696 (0.19), 2 × 894 (−0.12), 2 × 899 (−0.10), 2 × 1152 (−0.06), 2 × 1180 (−0.37), 2 × 1180 (−0.07), 2 × 1204 (−0.24). At q = (1/2, 1/2, 1/2), which stands for 25.0% of the zone: 4 × 54 (1.74), 4 × 60 (2.82), 4 × 89 (1.24), 4 × 118 (1.70), 4 × 144 (0.96), 4 × 180 (−0.26), 4 × 207 (1.18), 4 × 222 (−0.15), 4 × 248 (0.48), 4 × 263 (−0.14), 4 × 298 (−0.10), 4 × 321 (0.67), 4 × 365 (−0.03), 4 × 434 (−0.65), 4 × 521 (0.25), 4 × 575 (−0.04), 4 × 597 (−0.01), 4 × 682 (0.09), 4 × 896 (−0.11), 4 × 1166 (−0.04), 4 × 1190 (−0.33). Here q is in the reciprocal axes of the conventional cell.", "In DFT the crystal is stable at the wavevectors that were calculated, at the volume that it has at rest. The electrons are smeared by 0.25 eV, which can hide an instability that comes from states near the Fermi level. But in the learned potential PET-OMat, which relaxes the structure in place of DFT, the crystal has an imaginary mode of 41i cm⁻¹ at rest or under a slight strain. None of the distortions that DFT tried, frozen in with nothing relaxed, lowers its energy noticeably. If it has a very soft mode after all, DFT's wavevectors miss what that adds. Left out are defects, melting and other changes of phase, and any anharmonicity beyond the modes' shift with strain. The spins keep their order at 0 K, so what its loss does to the volume, which makes Invar and other magnets shrink, is left out too."]}, "run_times": {"this_calculation": ["PBEsol single point (28 atoms, 36 k-points, spin-polarised): 15 s on 4 vCPUs (AMD EPYC).", "PBEsol single point, 137 runs (spin-polarised): from 14 s (28 atoms, 120 k-points) to 4.4 min (56 atoms, 50 k-points) on 16 vCPUs, summing to 2.8 h.", "PBEsol relaxation, 2 runs (28 atoms, spin-polarised): 10 s (72 k-points, 2 steps) and 29 s (60 k-points, 9 steps) on 16 vCPUs (AMD EPYC).", "The learned potential PET-OMat, relaxation, and quasi-harmonic phonons in supercells (28-atom unit cell): 3.6 min on 4 vCPUs (AMD EPYC).", "The learned potential PET-OMat, search for soft phonons and shears in small supercells, with nothing relaxed (28-atom unit cell, 8 irreducible q-points): 72 s on 4 vCPUs (AMD EPYC).", "The learned potential PET-MAD, search for soft phonons and shears in small supercells, with nothing relaxed (28-atom unit cell, 8 irreducible q-points): 92 s on 4 vCPUs (AMD EPYC).", "Together these used 46 vCPU-hours."]}}